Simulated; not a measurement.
{"formula": "Sc4Pd2CuIn", "space_group": "R-3m", "property": "Bader charges", "method": {"name": "r²SCAN, with Bader's analysis of the density", "program": "our DFT code", "known_error": "In our tests on over 100 crystals, our DFT code's and VASP's mean charges of an element differed by 0.01 e in the median, and by about 0.3 e at most, in perchlorates, where our DFT code's match a calculation with all the electrons."}, "notes": ["A Bader charge is not an oxidation state: in a salt it's usually smaller, and in an alloy it also counts how the atoms share the space.", "Our own script averages the atoms' charges, and gives any maximum of the density on a bond between two like atoms of a non-metal or metalloid to those atoms.", "Electrons between the atoms, as in an electride, count as an atom's unless the density has a maximum there."], "values": {"mean_charges_e": {"Sc": 1.53, "Pd": -1.83, "Cu": -1.39, "In": -1.06}, "mean_basin_volumes_Å3": {"Sc": 11.6, "Pd": 27.3, "Cu": 22.5, "In": 26.5}}, "structure": {"cell": {"a": 4.734, "c": 23.184}, "sites": [["Sc", "6c", 0, 0, 0.1174], ["Sc", "6c", 0, 0, 0.3689], ["Pd", "6c", 0, 0, 0.2452], ["Cu", "3a", 0, 0, 0], ["In", "3b", 0, 0, 0.5]], "relaxed_in": "r²SCAN", "starting_structure": "a calculated one from the Alexandria database"}, "ground_state": {"method": "r²SCAN", "program": "our DFT code", "energy_above_hull_meV_per_atom": 38, "magnetic_order": "none"}, "run_times": {"this_property": ["Our DFT code, r²SCAN single point with Bader charges (8 atoms, 784 k-points): 23 s on 4 vCPUs (AMD EPYC)."]}}